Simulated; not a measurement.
{"formula": "NaTcH2Cl8", "space_group": "C2/m", "property": "Bader charges", "method": {"name": "r²SCAN+rVV10, with Bader's analysis of the density", "program": "our DFT code", "known_error": "In our tests on over 100 crystals, our DFT code's and VASP's mean charges of an element differed by 0.01 e in the median, and by about 0.3 e at most, in perchlorates, where our DFT code's match a calculation with all the electrons."}, "notes": ["Sites are numbered by element in the order of the structure's list, and are given only where an element's atoms differ by 0.05 e or more.", "A Bader charge is not an oxidation state: in a salt it's usually smaller, and in an alloy it also counts how the atoms share the space.", "Our own script averages the atoms' charges, and gives any maximum of the density on a bond between two like atoms of a non-metal or metalloid to those atoms.", "Electrons between the atoms, as in an electride, count as an atom's unless the density has a maximum there.", "The remaining notes are on the crystal's structure and ground state.", "Without a U, r²SCAN+rVV10 can turn an insulating oxide or halide with moments into a metal.", "r²SCAN+rVV10 can give a metal moments that are too large, or that the real one lacks, and can choose the wrong order."], "caution": "The crystal's structure or ground state is in some doubt; see the notes after the results.", "structure": {"cell": {"a": 9.655, "b": 7.179, "c": 7.694, "beta": 92.55}, "sites": [["Na", "2a", 0, 0, 0], ["Tc", "2c", 0, 0, 0.5], ["H", "4i", 0.2837, 0, 0.8122], ["Cl", "4i", 0.2388, 0, 0.5071], ["Cl", "4i", 0.2904, 0, 0.9812], ["Cl", "8j", 0.0038, 0.2315, 0.7124]], "relaxed_in": "r²SCAN+rVV10", "starting_structure": "a calculated one from the Alexandria database"}, "values": {"mean_charges_e": {"Na": 0.89, "Tc": 1.82, "H": 0.36, "Cl": -0.43}, "charges_of_unlike_sites_e": {"Cl1": -0.38, "Cl2": -0.37, "Cl3": -0.48}, "mean_basin_volumes_Å3": {"Na": 9.3, "Tc": 11.7, "H": 3.8, "Cl": 29.7}}, "ground_state": {"method": "r²SCAN+rVV10", "program": "our DFT code", "energy_above_hull_meV_per_atom": 34, "magnetic_order": "ferromagnetic", "kind_of_order_is_decided_in_this_method": false}, "notes_on_the_results": {"notes": ["The remaining notes are on the crystal's structure and ground state.", "The crystal's relaxation began in space group P-1 with 12 atoms in the primitive cell, and ended within 0.03 Å of the higher symmetry of space group C2/m.", "The magnetic order is undecided, since the lowest states are too close to rank with confidence."]}, "run_times": {"this_property": ["Our DFT code, r²SCAN+rVV10 single point with Bader charges (12 atoms, 384 k-points, spin-polarised): 2.0 min on 16 vCPUs (Intel Xeon)."]}}